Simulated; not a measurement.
{"capacitor": "A film of polar (Pca2₁) HfO₂ (111), 6 cation planes thick, at the polar bulk's lattice, between V-ended VN(111) electrodes", "model": "It's a periodic stack at 0 K, which starts as one domain with abrupt, coherent interfaces, though the search may move their outermost anions. One slab of the electrode joins the film's top to the next image's bottom, which shorts the capacitor. The cell's area is 44.9 Å², each plane has 4 of the film's cations, and the electrodes are strained onto it. Unless a change is named, the film starts stoichiometric, with each face ending in a whole plane of O, one for each outermost cation. Its polar axis is at about 55° to its normal. Polarisation is counted from the cubic fluorite's, with every O kept between its two planes of cations.", "method": "Plane-wave PAW DFT in VASP 6.6.1 at 520 eV, with 4 irreducible k-points, Gaussian smearing of 0.15 eV and no spin. For each face the learned potential PET-MAD proposed structures, from a basin-hopping search of the registry and the outermost atoms' places, at one orientation of the electrode. Where it found several low ones, they were ranked by three DFT steps each, in a film of 4 cation planes whose middle was held as in the bulk. The whole stack's atoms and its third cell vector were then relaxed in r²SCAN+rVV10, with PET-MAD proposing the steps. Every other method is a single point on that structure. A barrier is the distance from the Fermi level to the film's band edge, extrapolated to its outermost cations along the straight line of the electrostatic potential at its middle's atoms, whose slope is the field. In a polar (001) fluorite that line is fitted with a tail from each face, which falls to 31% a plane, so its field is the one that the middle would have without the faces' distortions. r²SCAN+rVV10's edges are those of a crystal that repeats the film's middle, on a Γ-centred mesh and without spin–orbit coupling. Each other method's edges are those, moved by its difference from r²SCAN+rVV10 in the bulk. r²SCAN+rVV10, PBEsol, LDA and RPBE, whose gaps are too small, are each self-consistent in the whole stack. The values with HSE06's edges keep r²SCAN+rVV10's potential and Fermi level in the stack. The polarisation is the Berry phase of the crystal that repeats the middle, and the displacement field adds the electrons' response to the film's field, by PBEsol's optical permittivity. A layer's offset is null where it lacks a fifth or more of the bulk's anions. A contact is a pair within 1.2 times the sum of its covalent radii, and isn't a bond where anions lie between two metals.", "known_errors": "These ideal interfaces miss our marks against measured ones, which are rough, oxidised and full of defects. Our 52 barriers with HSE06's edges are a mean of 0.6 eV (28%) off, counting three that we couldn't calculate as wholly wrong, and their changes between electrodes 0.47 eV (94%), with 71% of signs right. In GaN the Fermi level always came out too near the valence band, by up to 1.2 eV. In our own tests, HSE06 in the whole stack differed from its edges alone by a mean of 0.15 eV, and by up to 0.7 (25%). An electrode twice as thick moved two stacks' barriers by up to 0.07 eV (3%), and Quantum ESPRESSO matched VASP's PBEsol barriers to a mean of 0.01 eV (under 1%). The barriers' changes on switching also miss our mark. Eight are a mean of 0.7 eV (130%) from measured ones, which is worse than guessing no change. SrRuO₃'s screening length on BaTiO₃ is 2.1 and 3.4 times two measured ones. An electrode twice as thick moved two stacks' changes by 0.05 eV (14 and 10%). Faces of nearly the same energy can have very different barriers, and the search can miss a lower one. Between HfO₂, Hf₀.₅Zr₀.₅O₂ and ZrO₂ on one electrode, beyond the usual shift between those films, 30% of the barriers differed by over 0.25 eV (14% of their mean), and the worst by 2.5 eV, which can reverse the change on switching. So such a difference may come from the face that was found, and not from the film or electrode.", "numerical_checks": "The relaxation took 10 DFT points, and left a largest force of 0.030 eV/Å. A single point with spin ended with moments of up to 1.01 µB, on V, and an energy 0.445 eV a cell lower. A finer k-mesh moves PBEsol's barriers by up to 0.001 eV (0.0% of its gap), and the voltage across the film from 0.145 to 0.147 V (by 1%). Spin moves r²SCAN+rVV10's barriers by up to 0.049 eV (1.0% of its gap), and the voltage across the film from 0.164 to 0.213 V (by 30%).", "doubts": ["The electrode is strained by up to 7.3%.", "Some of these results are doubtful; see the notes after them."], "the_film's_bulk": {"lattice": "stress-free", "atoms_in_its_cell": 12, "that_cell's_r²SCAN+rVV10_edges_A": [5.221, 5.012, 5.035], "angles_deg": [90.0, 90.0, 90.0], "gaps_eV": {"r²SCAN+rVV10": 4.95, "PBEsol": 4.36, "LDA": 4.28, "RPBE": 4.54, "TASK": 5.82, "HSE06": 6.12}, "the_polar_phase's_r²SCAN+rVV10_polarisation_across_the_film_uC_per_cm2": 32.0, "its_PBEsol_optical_permittivity": 5.09}, "the_electrodes": {"crystal": "rock-salt VN", "face": "V-ended VN(111)", "r²SCAN+rVV10_bulk_a_b_c_A": [4.097, 4.097, 4.097], "principal_strains_to_fit_the_film_percent": [-4.9, -7.3], "atomic_planes": 9, "atoms_in_its_first_plane": {"V": 7}}, "on_switching": {"about": "The downward state is the upward one inverted. Each polarity has its own lowest interfaces, so these include any change in their bonding or registry, which a real electrode may not follow. The effective screening length is ε₀ times the barrier's change over the displacement field's, and is negative where that bonding outweighs the imperfect screening.", "either_electrode": {"electron_barrier_with_the_polarisation_pointing_away_less_towards_it_eV": {"r²SCAN+rVV10": -0.16, "PBEsol": -0.15, "LDA": -0.13, "RPBE": -0.15, "the_methods_agree_in_sign": "yes", "PBEsol_on_a_finer_k-mesh": -0.15, "r²SCAN+rVV10_with_spin": -0.21}, "r²SCAN+rVV10_effective_screening_length_A": -0.021}}, "polarised_upwards": {"outcome": "It stays polar, with 104% of the bulk's polarisation across its middle.", "between_the_outermost_cation_planes_A": 14.68, "barriers_at_the_bottom_and_top_eV": {"HSE06's edges on r²SCAN+rVV10's line-up": {"for_electrons": [1.78, 1.94], "for_holes": [4.35, 4.18]}, "r²SCAN+rVV10": {"for_electrons": [1.36, 1.52], "for_holes": [3.6, 3.44]}, "PBEsol": {"for_electrons": [1.17, 1.32], "for_holes": [3.2, 3.06]}, "LDA": {"for_electrons": [1.11, 1.25], "for_holes": [3.18, 3.04]}, "RPBE": {"for_electrons": [1.27, 1.43], "for_holes": [3.28, 3.13]}, "PBEsol_on_a_finer_k-mesh": {"for_electrons": [1.17, 1.32], "for_holes": [3.2, 3.06]}, "r²SCAN+rVV10_with_spin": {"for_electrons": [1.31, 1.52], "for_holes": [3.65, 3.44]}}, "upward_field_in_the_film_MV_per_cm": {"r²SCAN+rVV10": 1.1, "PBEsol": 1.0, "LDA": 0.9, "RPBE": 1.0}, "r²SCAN+rVV10_in_the_middle": {"upward_polarisation_of_its_structure_at_no_field_uC_per_cm2": 33.3, "upward_displacement_field_uC_per_cm2": 33.8, "strain_across_the_film_percent": 0.0}, "r²SCAN+rVV10_cation_planes_from_the_bottom": {"height_A": [0.0, 2.93, 5.87, 8.81, 11.74, 14.68], "cations'_offset_above_their_layer's_anions_A": [0.21, 0.18, 0.17, 0.17, 0.17, 0.13], "that_offset_in_the_bulk_A": [0.17, 0.17, 0.17, 0.17, 0.17, 0.17], "states_at_the_Fermi_level_per_eV_and_cation": [0.09, 0.0044, 0.00029, 0.00017, 0.004, 0.072], "nearest_phase_of_each_layer": ["polar upwards", "polar upwards", "polar upwards", "polar upwards", "polar upwards", "polar upwards, but distorted"], "cations'_mean_Bader_charge_e": [2.42, 2.66, 2.66, 2.66, 2.66, 2.3]}, "r²SCAN+rVV10_interfaces": {"bottom": {"outermost_cations_to_the_electrode's_first_plane_A": 2.65, "that_plane's_buckling_A": 0.31, "outermost_non-metals'_heights_beyond_those_cations_A": {"O": [0.47, 0.88, 1.21, 1.25]}, "contacts_from_the_film_to_the_electrode": [{"pair": "O–V", "per_nm2": 22.3, "shortest_and_mean_A": [2.07, 2.18]}, {"pair": "Hf–V", "per_nm2": 35.7, "shortest_and_mean_A": [2.75, 3.29]}], "Bader_charge_of_the_electrode's_nearer_half_e_per_nm2": 4.0, "outermost_non-metals'_mean_Bader_charges_e": {"O": -1.38}, "search": "PET-MAD relaxed 192 structures, and DFT tried 4. In J/m² over the chosen one they had 0.08, 0.09, 0.00, 0.23 in r²SCAN+rVV10, roughly, and -0.13, -0.10, 0.00, 0.08 on PET-MAD."}, "top": {"outermost_cations_to_the_electrode's_first_plane_A": 2.57, "that_plane's_buckling_A": 0.27, "outermost_non-metals'_heights_beyond_those_cations_A": {"O": [0.02, 0.4, 1.09, 1.16]}, "contacts_from_the_film_to_the_electrode": [{"pair": "O–V", "per_nm2": 17.8, "shortest_and_mean_A": [2.06, 2.18]}, {"pair": "Hf–V", "per_nm2": 37.9, "shortest_and_mean_A": [2.69, 3.25]}], "Bader_charge_of_the_electrode's_nearer_half_e_per_nm2": 2.27, "outermost_non-metals'_mean_Bader_charges_e": {"O": -1.37}, "search": "PET-MAD relaxed 192 structures, and DFT tried 4. In J/m² over the chosen one they had 0.07, 0.16, 0.05, 0.00 in r²SCAN+rVV10, roughly, and -0.09, -0.07, -0.05, 0.00 on PET-MAD."}}, "r²SCAN+rVV10_structure": {"formula": "O48Hf24V35N28", "cell_A": [[-3.471, 6.199, 0.0], [-7.237, 0.0, 0.0], [2.112, 0.477, 30.16]], "only_these_atoms_are_printed": "those from 0.7 Å inside the outermost cations' planes to 3.7 Å outside", "atoms_x_y_z_A": "V -0.66 0.43 -2.84; V -4.60 3.90 -2.69; V -2.64 2.00 -2.66; V -7.30 3.03 -2.63; V -6.66 5.56 -2.61; V -9.41 4.72 -2.61; V -5.24 1.24 -2.53; O -7.85 4.48 -1.25; O -1.08 1.68 -1.21; O -3.36 4.16 -0.88; O -5.65 1.21 -0.47; O -5.58 5.32 -0.23; Hf -3.56 6.12 -0.19; Hf -5.17 3.16 0.00; Hf -3.92 0.05 0.03; Hf -8.89 3.22 0.16; O -3.37 2.00 0.55; O -5.04 5.46 14.02; Hf -6.72 4.31 14.57; Hf -3.28 4.33 14.65; O -8.62 3.56 14.70; Hf -1.03 1.29 14.75; Hf -4.89 1.34 14.76; O -6.58 0.08 15.08; O -5.06 3.48 15.77; O -2.96 1.70 15.84; V -10.15 6.01 17.11; V -8.20 4.12 17.15; V -6.14 2.42 17.28; V -3.57 3.22 17.28; V -4.00 0.58 17.29; V -5.51 4.94 17.29; V -1.56 1.43 17.38"}}, "notes_on_the_results": {"doubts": ["In this stack, the bottom electrode's plane 1, counted from the film, slid over the next by 1.5 Å, out of its crystal's stacking.", "In this stack, the top electrode's plane 1, counted from the film, slid over the next by 1.5 Å, out of its crystal's stacking."]}, "run_times": ["r²SCAN+rVV10 relaxation of the film's bulk crystal in VASP (12 atoms): 676 s on 32 vCPUs (AMD EPYC).", "r²SCAN+rVV10, PBEsol, LDA, RPBE, TASK band edges of the film's bulk crystal in VASP (12 atoms): 71 s on 32 vCPUs (AMD EPYC).", "HSE06 band edges of the film's bulk crystal in VASP (12 atoms): 1,942 s on 32 vCPUs (AMD EPYC).", "r²SCAN+rVV10 Berry phases and PBEsol optical permittivity of the film's bulk crystal in VASP (12 atoms): 841 s on 32 vCPUs (AMD EPYC).", "r²SCAN+rVV10 relaxation of an electrode's bulk crystal in VASP (8 atoms): 736 s on 16 vCPUs (AMD EPYC).", "search for an interface's structure with the learned potential PET-MAD, 2 runs (99 atoms): 665 to 722 s each on 32 vCPUs (AMD EPYC).", "first relaxation of a capacitor with the learned potential PET-MAD, 8 runs (111 to 135 atoms): 21 to 41 s each on 8 vCPUs (AMD EPYC, Intel Xeon).", "r²SCAN+rVV10 relaxation of a capacitor in VASP, with steps from PET-MAD, 9 runs (111 to 135 atoms): 1,634 to 6,838 s each on 32 vCPUs (AMD EPYC, Intel Xeon).", "r²SCAN+rVV10 single point of a capacitor in VASP, with Bader charges by critic2 (135 atoms): 1,972 s on 32 vCPUs (AMD EPYC).", "PBEsol, LDA, RPBE single points of a capacitor in VASP (135 atoms): 2,167 s on 32 vCPUs (Intel Xeon).", "PBEsol single point of a capacitor in VASP (135 atoms): 1,874 s on 32 vCPUs (Intel Xeon).", "r²SCAN+rVV10 single point of a capacitor with spin in VASP (135 atoms): 5,103 s on 32 vCPUs (AMD EPYC).", "single points of a capacitor in VASP, with no result: 1,447 s on 32 vCPUs (AMD EPYC).", "r²SCAN+rVV10 band edges and Berry phase of a crystal that repeats the film's middle in VASP (12 atoms): 75 s on 32 vCPUs (AMD EPYC)."]}